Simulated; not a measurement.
{"formula": "TmCoGe", "space_group": "Pnma", "property": "plasma frequency and Fermi velocity", "method": {"name": "r²SCAN", "program": "Our DFT code and BoltzTraP2 26.3.1", "known_error": "In our tests on 28 metals, its plasma frequencies missed the measured ones by 13% in the median and were mostly too high, most of all in the magnets Fe and FeSn, at 1.7 and 2.6 times the measured."}, "notes": ["BoltzTraP2 interpolated the bands from 1050 irreducible k-points. The sums over the Fermi surface are at 300 K, without spin–orbit coupling, averaged over magnetic domains. The plasma frequency is Drude's, unscreened. All electrons are taken to have one mean free path λ, which isn't calculated. Correlations that make electrons heavier are left out.", "These are the figures of the magnetic order that is given, and can change much with that order.", "The remaining notes are on the crystal's structure and ground state.", "Tm is calculated as trivalent, with its 4f electrons held in the core, so their moment and levels are left out. Its PAW file is pslibrary's, regenerated with an added f projector that was set by agreement with VASP.", "r²SCAN can give a metal moments that are too large, or that the real one lacks, and can choose the wrong order."], "caution": "The crystal's structure or ground state is in some doubt; see the notes after the results.", "values": {"plasma_frequency_eV": 1.45, "rms_fermi_velocity_1e5_m_per_s": 1.89, "resistivity_times_mean_free_path_1e-16_ohm_m2": 50.9, "lowest_plasma_frequency_eV": 1.44, "highest_plasma_frequency_eV": 1.47, "resistivity_times_mean_free_path_along_best_axis_1e-16_ohm_m2": 48.3, "resistivity_times_mean_free_path_along_worst_axis_1e-16_ohm_m2": 56.8}, "structure": {"cell": {"a": 6.828, "b": 4.19, "c": 7.123}, "sites": [["Tm", "4c", 0.013, 0.25, 0.2025], ["Co", "4c", 0.3447, 0.25, 0.9374], ["Ge", "4c", 0.2063, 0.25, 0.6029]], "relaxed_in": "r²SCAN", "starting_structure": "a calculated one from the Materials Project"}, "ground_state": {"method": "r²SCAN", "program": "our DFT code", "energy_above_hull_meV_per_atom": 0, "magnetic_order_without_4f_moments": "antiferromagnetic"}, "notes_on_the_results": {"notes": ["The plasma frequency is 1.47 eV along b, 1.45 along a and 1.44 along c, with a root mean square of 1.45. On their own k-mesh, these sums have 0.39 states per eV and atom at the Fermi level.", "The resistivity times λ is 48.3 × 10⁻¹⁶ Ω m² along b, 48.6 along a and 56.8 along c, with a harmonic mean of 50.9.", "The remaining notes are on the crystal's structure and ground state.", "In its magnetic order, a distortion strains the crystal by up to 0.4% and shifts atoms by up to 0.01 Å, which is averaged out in the structure that is given."]}, "run_times": {"this_property": ["Our DFT code, r²SCAN single point with band energies, 10 runs (24 atoms, 256 k-points, spin-polarised): from 83 s (bands at 63 k-points) to 4.4 min (bands at 350 k-points) on 16 vCPUs (AMD EPYC), summing to 27 min.", "BoltzTraP2, band interpolation and Boltzmann transport, 4 runs (24 atoms, 18 bands): from 3 s (63 irreducible k-points) to 10 s (1,050 irreducible k-points) on 4 vCPUs, summing to 21 s.", "Together these used 7.1 vCPU-hours."]}}